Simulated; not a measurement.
{"formula": "Ca2Pt3O8", "space_group": "R-3m", "property": "point defect", "of": {"defect": "Ca on Pt's site"}, "method": {"name": "HSE06 supercell at one k-point, with the atoms held where r²SCAN left them after a search in PBEsol, and corrected for its size", "program": "VASP 6.6.1, with our DFT code for the band gap and the permittivities, and pydefect 0.10.1 for the correction", "known_error": "This sort of defect wasn't checked systematically, but donors' levels deeper than 0.1 eV were 0.3 eV from measured ones on average, and anion vacancies' 0.5 eV."}, "notes": ["Charges from 0 to −2 were calculated, in a supercell of 78 atoms whose images lie 10.8 Å apart. There, at one mean-value k-point, away from Γ, VASP relaxed eight defect structures with PBEsol, and then, with r²SCAN, the best at each charge that the defect held. A relaxation stops, often at its first step in the second functional, once it is predicted to gain under 4 meV more in the first or 8 meV in the second, and that gain is counted. One that runs out of steps may have up to 50 meV left. The size correction (after Kumagai and Oba) uses a static permittivity of 7.4 to 9.5 by axis.", "This Ca has no valence electron left to give once the defect's charge is −2, so at 0 the further holes are on the host's atoms. Only the nearest neighbours are listed, so longer bonds may be left out.", "In such a compound of Pt, HSE06's gap may be too wide as well as too narrow, and the levels' depths err with it.", "The remaining notes are on the crystal's structure and ground state.", "In our tests on compounds of Rh, Ir, Pd, Pt or Au with oxygen or a halogen, the gap in r²SCAN was typically 30 to 50% narrower than HSE06's, which may itself be too wide."], "caution": "Some of these results are doubtful; see the notes after them.", "structure": {"cell": {"a": 6.223, "c": 15.366}, "sites": [["Ca", "6c", 0, 0, 0.3548], ["Pt", "9d", 0.5, 0, 0.5], ["O", "6c", 0, 0, 0.1045], ["O", "18h", 0.149, 0.851, 0.2377]], "relaxed_in": "r²SCAN", "starting_structure": "a measured one from the Crystallography Open Database"}, "values": {"host_band_gap_eV": 2.91, "stable_charges": [0, -1, -2], "further_charges_may_be_stable": true, "transition_levels": [{"charges": "0/-1", "above_valence_band_eV": null, "below_conduction_band_eV": null}, {"charges": "-1/-2", "above_valence_band_eV": 1.0, "below_conduction_band_eV": 1.91}]}, "ground_state": {"method": "r²SCAN", "program": "our DFT code", "energy_above_hull_meV_per_atom": 0, "magnetic_order": "none"}, "notes_on_the_results": {"notes": ["VASP then ran HSE06 on four of the defect's structures and on the perfect cell, with the atoms held. Those are the states that were stable in r²SCAN or might become so, and the hybrid hasn't tested any other charge. The valence-band top is the perfect cell's highest level, moved by r²SCAN's step from its k-point to the true top, and the gap of 2.9 eV is HSE06's by our DFT code. These values leave out spin–orbit coupling, which widens the ground state's gap by 0.06 eV.", "A carrier is widely spread in the hybrid. In so small a cell its exchange with itself and the size correction then make its level too deep, so that isn't settled. In our tests such acceptors came out 0.15 to 0.35 eV deeper than measured.", "As the Fermi level rises through the gap, the defect's charge goes from 0 to −1, then −2. (0/−1) isn't settled, and came out 0.12 eV above the valence-band top and 2.79 eV below the conduction-band bottom. (−1/−2) lies 1.00 eV above the valence-band top and 1.91 eV below the conduction-band bottom. No positive state was found to be stable in the gap.", "Counting from the valence-band top, the study from r²SCAN's energies, in the same gap, has (0/−1) not settled; (−1/−2) at 1.51 eV.", "At a charge of −2, it has 6 O at 2.28 to 2.33 Å, where Pt had 6 O at 2.03 Å. At a charge of −1, with one unpaired electron, it has 6 O at 2.27 to 2.32 Å, where Pt had 6 O at 2.03 Å. At a charge of 0, it has 6 O at 2.28 to 2.32 Å, where Pt had 6 O at 2.03 Å.", "At a charge of 0 a carrier has a wide orbital, which in so small a cell gains up to 0.13 eV too much by exchange with itself, so it may be bound that much less.", "No run was made at a positive charge, since the search stops where PBEsol shows no level of the defect's own for more holes, so such a state isn't ruled out.", "The remaining notes are on the crystal's structure and ground state.", "Learned potentials relaxed some other structures of this formula and put them higher, and DFT didn't calculate them, so one may still be lower."]}, "run_times": {"this_property": ["Our DFT code, r²SCAN single point (13 atoms, 4×4×4 k-mesh): 6 s on 4 vCPUs (AMD EPYC).", "Our DFT code, HSE06 single point with band energies (13 atoms, 108 k-points, bands at 2 k-points): 61 s on 16 vCPUs (AMD EPYC).", "Our DFT code, r²SCAN single point with band energies (13 atoms, 5×5×5 k-mesh, bands at 4 k-points): 7 s on 4 vCPUs (AMD EPYC).", "Our DFT code, r²SCAN DFPT Γ-point phonons, permittivity and Born charges with their ground state (13 atoms, 108 k-points, further k-points of its own for the field's response): 32 s on 16 vCPUs (AMD EPYC).", "pydefect, finite-size charge corrections, 17 runs: 2 to 5 s each on 4 vCPUs (AMD EPYC), summing to 41 s.", "Its runs, timed or not, include those on the perfect crystal, and the semilocal search for the defect's structures."]}}